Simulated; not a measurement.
{"film": "amorphous In–Ga–Zn oxide (In:Ga:Zn = 2:1:1)", "defect": "a proton", "series": "Protons in whole cells of amorphous In–Ga–Zn oxides, from film to film", "method": "Plane-wave PAW DFT in our DFT code, at the one k-point (¼, ¼, ¼) and at the film's own fixed lattice. r²SCAN found the structures, with the middle of a smooth cutoff at 330 eV in the searches and then at 540 eV. HSE06, DD-PBE0 and HISS are single points at those structures, at 510 eV. DD-PBE0 has 1/ε∞ = 0.267 of exact exchange, by the film's calculated ε∞, and HISS is a double range-separated hybrid. An even number of electrons was relaxed without spin, and then tested for a lower magnetic state in r²SCAN, but not in the hybrids. \"HSE06, relaxed\" has each structure converged again in HSE06. The search alone was at the k-point (½, ½, ½). A site is named by the metals about its O in the perfect film. The proton was relaxed from three starts on every O, and from more on the lower ones, with no anneal of the film. The hydride was relaxed in holes throughout the cell, and again about the lowest. A minimum or a hop wasn't kept if its atoms that move over 0.5 Å are 20 or more, and form a chain across the cell, and so join their own images. A glass can relax for good when it's disturbed. So at low or limiting minima the defect was undone and the film relaxed, and any gain of over 0.05 eV was added back there, and at each minimum that is nearer to that film than to the first. That test can miss a gain, so a low site may still owe some of its depth to one. It can also find a gain that a form hadn't taken, which puts that form too high. At −1, H was also searched throughout the cell as a hydroxyl beside two electrons that metals trap, mostly by drawing two metals together as the O between them made way. That search was at (¼, ¼, ¼), and passed over any form whose undoing left the glass itself lower. Each such form has its own correction for images. It had no hops, so how fast it arises is unknown. Hops between those minima were then tried in rounds, the likeliest to carry the flow first, by nudged elastic bands or from guessed saddles, and each saddle was converged and relaxed down both sides. It gets the lesser of their gains, and lies no lower than either. A converged elastic band also joins its own ends, at its top, and a low one that failed to was run longer, with twice the images. A band can step over a narrow saddle or a gain, or pass through a minimum or a hop that spans the cell, and so may join its ends too low. The search paired only minima whose O lie within 3.5 Å in the perfect film, and tried at most two hops between two O. But the film can shift two O together, so a last stage also allowed pairs whose O lie further apart, and any hop that was guessed to be low. It tried those that were likely to lower the way across, in up to six rounds. The long-range barrier is the top of the lowest way that was found from a site to its own periodic image, over the cell's lowest site, without the zero-point energy. The diffusivity D is that of one defect in equilibrium on the whole periodic network, as the mean of three axes. The search aims at the lowest way in any direction, so D is often that of one channel, which repeats from cell to cell. Rates are from harmonic transition-state theory with quantum modes and no thermal expansion, times Skodje and Truhlar's tunnelling factor for a parabolic barrier. A prefactor is one saddle's rate divided by exp(−barrier/kT), so it includes the zero-point energy, which the barrier leaves out. Every method's rate has r²SCAN's prefactor, in which any other mode within 15 cm⁻¹ of zero counts as 15. The modes are the whole cell's, at the search's settings. A site's share of the time includes its vibrations' free energy, and a rate from the lowest site counts only for that site's share. Only the sites and saddles that matter most were converged at 540 eV, and have their own hybrids and modes. The rest keep the search's energies, moved as those moved on average, though a hybrid can reorder them by a few tenths of an eV. A linear fit of ours, of the hybrids' energies to interatomic distances, then picked any further minima of charge +1 that a hybrid might put under the lowest, and up to three of those were converged too. One was passed over if it lay in another relaxed film, or if its own or a neighbour's undoing showed a gain in r²SCAN, or by that fit one of over half its depth in a hybrid. No value is the fit's. It also picked saddles to converge, where their assumed heights made a hybrid's way across seem too low or too high. A step's free energy is never taken as lower than that of either end. Where unconverged minima more than halved D in that way, the weightiest were converged too. A missed hop would make D too low, and a missed deeper site too high. A real film also has rarer and deeper sites than one cell, and other defects that trap, so fewer defects should move more slowly there. A formation energy has the Fermi level at the same method's conduction edge, with the atoms at rest, counts O from ½O₂ and H from ½H₂, and has Kumagai and Oba's correction for a charge's images, as the mean over the cell's converged structures at that charge. The level is the Fermi level at which the lowest forms that were found at the two charges tie, wherever they lie in the cell. It's counted from that edge, so one in the gap is negative. D at the edge is for the Fermi level at the conduction edge, if the proton freely becomes the cell's lowest hydride or, where that was searched, its lowest hydroxyl beside two trapped electrons, which are assumed not to move. It counts H's own three modes in each. A hydride can in fact hop, which may raise it by several decades where the (+1/−1) level is in the gap, while a lower form at −1 would lower it. In, Ga and Zn count as bonded to O within 2.65, 2.35 and 2.5 Å, and to H within 2.45, 2.2 and 2.25. A bond to O is broken or made if it passes that by 0.15 Å on both sides.", "film's_making": "The film is modelled by 8 cubic, periodic and stoichiometric cells of 171 atoms, with no surface and no hydrogen of their own. A learned potential cooled each from a melt, at 10 K/ps from 1,900 to 700 K, at no pressure. r²SCAN relaxed the cells to zero pressure, though a cube keeps a shear stress of about 1 GPa, and aged them: it put a vacancy (neutral, and +2) or a proton at each O, or a hydride beside each metal atom, relaxed, undid that and relaxed again, and kept any form that was over 0.04 eV lower with no O–O or metal–metal bond. A wider search can still find lower ones. A sputtered or ALD film isn't made so, and its structure may differ.", "known_errors": "In six cells of different compositions, r²SCAN's search went on with more starts at every O and about 70% more hops, but within its limits on which minima it pairs. That moved the barrier by at most 0.04 eV (3%), and D at 300 °C by at most 0.4 of a decade. An anneal by a learned potential, of 32 ps at up to 900 K, then led to a deeper site in two, by 0.12 and 0.18 eV (9 and 15% of the barrier, and about a decade in D), or in all six, by up to 0.5, if changes that span the cell count. In 14 cells the lowest site and the two weightiest saddles were converged again in a cell eight times as large, in r²SCAN at the lower cutoff and with no new search. The heights of 27 saddles moved by 0.12 eV (root mean square; 9% of the mean barrier), and by up to 0.3, while 1 didn't converge. None of those cells was of lowered density. Some of a site's depth in a hybrid may be a gain of the film's that r²SCAN lacks. The remaining tests were of single hops in such films. At the full cutoff and with opposite finite differences, 12 hops' r²SCAN prefactors moved by 0.08 of a decade (root mean square; 20%), but the harmonic approximation itself wasn't tested. At the same structures, 31 r²SCAN barriers differed in VASP by 0.05 eV (root mean square; 6%). Against the RPA at the same structures, 36 barriers of defects with H were on average 12% lower in r²SCAN, and 7 to 8% in HSE06 and DD-PBE0, while HISS's scattered by 12%. For 24 of bare vacancies, the root mean square difference was 5% in HSE06 and DD-PBE0, 10% in r²SCAN and 14% in HISS.", "lab_check": "For H⁺ in crystalline In₂O₃, HSE06's diffusivity at 450 °C was 6 times the measured one, within our bar of 30 times, but its activation energy was 44% (0.21 eV) too high, which misses our bar of 25%. In amorphous InGaZnO₄, HSE06's diffusivity (a geometric mean of eight cells) was off from four measured ones by a factor of 12 (from the logarithms' root mean square), within the bar of 30, being about 12 times too low at 100 °C and 19 times too high at 400. Its activation energy was 54% (0.44 eV) over the slope through those four, which misses the bar of 25%, and the other methods' were 46 to 68% over. The search was widened after the first comparison, in which HSE06 had a factor of 14 and 61%. The four are from one study, by way of a later paper's figure, of films rich in H whose ratio we took to be 1:1:1, and don't lie on one line: deuterium's slope up to 200 °C is 0.89 eV, and H's from 300 °C is 1.29. In crystalline ZnO, where we set no bar as measured slopes disagree, HSE06's diffusivity at 300 °C was about 85 times two measured ones, which traps may lower. Models of films' anneals and transistors' drift that were built on like calculations have missed their tests against measurements.", "cell": {"name": "cell 2", "atoms": "In36 Ga18 Zn18 O99", "side_Å": 13.01, "film's_density_g/cm³": 6.1, "defects_per_cm³": "5e+20"}, "search": "444 relaxations and 360 tried hops gave 286 minima and 293 saddles that were kept. Of those, 7 sites and 7 tops were converged at 540 eV and kept, which in r²SCAN at 300 °C have 97% of the defect's time and 84% of the resistance. The main ones are given.", "lowest_sites": [{"site": "O 144 (In2Zn)", "hydrogen": [{"nearest_O_Å": 1.04, "next_O_Å": 1.47, "between_those_O_Å": 2.51, "nearest_O's_metals": "Zn at 2.06 Å (5 O), In at 2.22 Å (5 O), In at 2.29 Å (6 O)", "Bader_charge_e": 0.62}], "film's_change": {"furthest_move": "O by 0.43 Å"}, "over_the_lowest_eV": {"r²SCAN": 0.0, "HSE06": 0.02, "DD-PBE0": 0.02, "HISS": 0.08, "HSE06, relaxed": 0.03}, "share_of_the_defect's_time_in_r²SCAN": {"100 °C": "27%", "400 °C": "14%"}}, {"site": "O 111 (In2Zn)", "hydrogen": [{"nearest_O_Å": 1.039, "next_O_Å": 1.49, "between_those_O_Å": 2.52, "nearest_O's_metals": "Zn at 2.01 Å (4 O), In at 2.17 Å (6 O), In at 2.19 Å (6 O)", "Bader_charge_e": 0.62}], "film's_change": {"furthest_move": "O by 0.43 Å"}, "over_the_lowest_eV": {"r²SCAN": 0.02, "HSE06": 0.03, "DD-PBE0": 0.03, "HISS": 0.06, "HSE06, relaxed": 0.04}, "share_of_the_defect's_time_in_r²SCAN": {"100 °C": "15%", "400 °C": "10%"}}, {"site": "O 160 (InGaZn)", "hydrogen": [{"nearest_O_Å": 0.991, "next_O_Å": 1.82, "between_those_O_Å": 2.79, "nearest_O's_metals": "Ga at 1.93 Å (5 O), In at 2.27 Å (6 O), Zn at 2.32 Å (5 O)", "Bader_charge_e": 0.61}], "film's_change": {"furthest_move": "O by 0.32 Å"}, "over_the_lowest_eV": {"r²SCAN": 0.02, "HSE06": 0.0, "DD-PBE0": 0.0, "HISS": 0.03, "HSE06, relaxed": 0.0}, "share_of_the_defect's_time_in_r²SCAN": {"100 °C": "8%", "400 °C": "9%"}}, {"site": "O 136 (InGaZn)", "hydrogen": [{"nearest_O_Å": 0.984, "next_O_Å": 1.92, "between_those_O_Å": 2.83, "nearest_O's_metals": "Ga at 2.02 Å (5 O), Zn at 2.05 Å (5 O), In at 2.21 Å (5 O)", "Bader_charge_e": 0.63}], "film's_change": {"furthest_move": "O by 0.21 Å"}, "over_the_lowest_eV": {"r²SCAN": 0.04, "HSE06": 0.07, "DD-PBE0": 0.07, "HISS": 0.08, "HSE06, relaxed": 0.08}, "share_of_the_defect's_time_in_r²SCAN": {"100 °C": "43%", "400 °C": "50%"}}, {"site": "O 160 (InGaZn)", "hydrogen": [{"nearest_O_Å": 0.976, "next_O_Å": 1.92, "between_those_O_Å": 2.68, "nearest_O's_metals": "Ga at 1.92 Å (5 O), Zn at 2.30 Å (5 O), In at 2.31 Å (6 O)", "Bader_charge_e": 0.6}], "film's_change": {"furthest_move": "Ga by 0.67 Å", "move_over_0.5_Å": "1 Ga", "bonds_broken": "1 Ga–O", "bonds_made": "2 Ga–O"}, "over_the_lowest_eV": {"r²SCAN": 0.06, "HSE06": 0.02, "DD-PBE0": 0.02, "HISS": 0.0, "HSE06, relaxed": 0.03}, "share_of_the_defect's_time_in_r²SCAN": {"100 °C": "2%", "400 °C": "4%"}}], "lowest_way_across_in_r²SCAN": {"sites": "O 154 (In4), O 114 (In3Ga), O 160 (InGaZn), O 136 (InGaZn), O 75 (GaZn2), O 164 (InZn2), O 73 (In3), O 144 (In2Zn), O 154 (In4)"}, "limiting_steps": [{"step": "the proton turns on its O", "top": "a saddle", "sites": ["In4"], "H_moves_Å": 2.19, "film's_change": {"furthest_move": "O by 0.37 Å"}, "hydrogen": [{"nearest_O_Å": 0.973, "next_O_Å": 2.31, "between_those_O_Å": 3.11, "nearest_O's_metals": "In at 2.16 Å (5 O), In at 2.48 Å (6 O), In at 2.58 Å (6 O), In at 2.60 Å (5 O)", "Bader_charge_e": 0.56}], "atoms_within_3.5_Å_of_the_moving_H_xyz": "H 0.00 0.00 0.00; O 0.90 -0.38 0.05; O -2.19 -0.74 0.16; In 1.76 1.60 0.00; In -0.78 -2.06 -0.97; O -1.39 1.85 -0.67; Zn -1.42 0.00 2.02; O -0.93 -0.26 -2.46; Ga -2.38 0.45 -1.33; O -0.21 -1.38 2.60; O 0.99 2.05 1.90; In 1.73 -1.78 2.07; In 2.53 -1.34 -1.55; O 2.73 0.74 -1.76; O -0.40 -3.39 0.56", "imaginary_wavenumber_cm⁻¹": 102, "over_the_lowest_site_eV": {"r²SCAN": 1.2, "HSE06": 1.19, "DD-PBE0": 1.19, "HISS": 1.2, "HSE06, relaxed": 1.2}, "prefactor_from_r²SCAN's_lowest_site_THz": {"100 °C": 20.0, "200 °C": 25.0, "300 °C": 30.0, "400 °C": 34.0}, "share_of_the_network's_resistance_in_r²SCAN": {"100 °C": "92%", "400 °C": "52%"}, "sets_the_barrier_in": ["r²SCAN"]}, {"step": "the proton turns on its O", "top": "a saddle", "sites": ["In2Zn"], "H_moves_Å": 2.26, "film's_change": {"furthest_move": "O by 1.10 Å", "move_over_0.5_Å": "3 O", "bonds_broken": "1 In–O", "bonds_made": "1 In–O and 1 Zn–O"}, "hydrogen": [{"nearest_O_Å": 0.965, "next_O_Å": 2.38, "between_those_O_Å": 2.89, "nearest_O's_metals": "In at 2.15 Å (6 O), In at 2.16 Å (6 O)", "Bader_charge_e": 0.53}], "atoms_within_3.5_Å_of_the_moving_H_xyz": "H 0.00 0.00 0.00; O 0.66 0.65 0.28; Zn -1.70 -0.94 0.83; O 0.94 -1.76 -1.30; In 2.32 -0.46 -0.51; In 0.34 2.19 -1.18; O -0.30 -2.06 1.54; O -1.90 0.63 1.71; O -1.27 1.26 -2.27; O -2.22 -1.97 -0.75; O 1.97 1.16 -2.17; In 0.34 -3.26 -0.07", "imaginary_wavenumber_cm⁻¹": 248, "over_the_lowest_site_eV": {"r²SCAN": 1.31, "HSE06": 1.28, "DD-PBE0": 1.28, "HISS": 1.21, "HSE06, relaxed": 1.29}, "prefactor_from_r²SCAN's_lowest_site_THz": {"100 °C": 11.0, "200 °C": 15.0, "300 °C": 18.0, "400 °C": 22.0}, "share_of_the_network's_resistance_in_r²SCAN": {"100 °C": "2%", "400 °C": "7%"}}, {"step": "the proton moves to another O", "top": "a saddle", "sites": ["In2Zn", "In4"], "H_moves_Å": 2.05, "film's_change": {"furthest_move": "In by 0.47 Å", "bonds_broken": "1 In–O"}, "hydrogen": [{"nearest_O_Å": 1.228, "next_O_Å": 1.23, "between_those_O_Å": 2.45, "nearest_O's_metals": "Zn at 1.99 Å (4 O), In at 2.16 Å (4 O), In at 2.49 Å (6 O)", "Bader_charge_e": 0.59}], "atoms_within_3.5_Å_of_the_moving_H_xyz": "H 0.00 0.00 0.00; O -0.38 -0.33 1.12; O 0.50 0.33 -1.07; In 1.67 -1.01 1.08; Zn -1.84 1.00 0.84; In -1.08 -1.04 -2.00; O -0.79 -2.53 -0.57; O -2.63 0.18 -0.92; In 1.16 2.35 -1.14; O 2.20 -1.92 -0.69; O 0.55 2.84 0.81; O 2.27 0.77 1.89; Ga 0.96 1.94 2.41; In 2.17 -0.51 -2.53", "imaginary_wavenumber_cm⁻¹": 972, "over_the_lowest_site_eV": {"r²SCAN": 1.18, "HSE06": 1.2, "DD-PBE0": 1.21, "HISS": 1.27, "HSE06, relaxed": 1.21}, "prefactor_from_r²SCAN's_lowest_site_THz": {"100 °C": 870.0, "200 °C": 420.0, "300 °C": 280.0, "400 °C": 210.0}, "share_of_the_network's_resistance_in_r²SCAN": {"100 °C": "1%", "400 °C": "6%"}, "sets_the_barrier_in": ["HSE06, relaxed"]}, {"step": "the proton moves to another O", "top": "a saddle", "sites": ["In3Ga", "In4"], "H_moves_Å": 1.99, "film's_change": {"furthest_move": "Ga by 0.79 Å", "move_over_0.5_Å": "1 Ga and 2 O", "bonds_broken": "1 In–O and 1 Ga–O", "bonds_made": "1 In–O and 1 Ga–O"}, "hydrogen": [{"nearest_O_Å": 1.184, "next_O_Å": 1.28, "between_those_O_Å": 2.44, "nearest_O's_metals": "In at 2.14 Å (5 O), In at 2.23 Å (6 O), In at 2.26 Å (6 O)", "Bader_charge_e": 0.6}], "atoms_within_3.5_Å_of_the_moving_H_xyz": "H 0.00 0.00 0.00; O 0.63 -0.28 0.96; O -0.88 -0.02 -0.93; In -0.87 -1.92 0.82; O -1.48 1.94 0.89; In 1.56 1.57 1.49; In 2.42 -1.30 0.04; Ga -2.74 0.69 0.42; O 2.78 0.80 -0.21; O 0.85 -2.78 -0.33; In -0.45 1.19 -2.65; O -2.40 -0.62 1.76; O 0.85 3.19 0.32; In -2.11 -1.46 -2.20; Ga -0.88 3.27 -0.30", "over_the_lowest_site_eV": {"r²SCAN": 1.18, "HSE06": 1.22, "DD-PBE0": 1.23, "HISS": 1.31, "HSE06, relaxed": 1.21}, "share_of_the_network's_resistance_in_r²SCAN": {"100 °C": "1%", "400 °C": "5%"}, "sets_the_barrier_in": ["HSE06", "DD-PBE0"]}, {"step": "the proton moves to another O", "top": "a saddle", "sites": ["InGaZn", "InZn2"], "H_moves_Å": 2.3, "film's_change": {"furthest_move": "Zn by 0.57 Å", "move_over_0.5_Å": "1 Zn", "bonds_made": "1 Zn–O"}, "hydrogen": [{"nearest_O_Å": 1.233, "next_O_Å": 1.24, "between_those_O_Å": 2.43, "nearest_O's_metals": "Ga at 1.84 Å (4 O), In at 2.18 Å (5 O), Zn at 2.49 Å (5 O)", "Bader_charge_e": 0.59}], "atoms_within_3.5_Å_of_the_moving_H_xyz": "H 0.00 0.00 0.00; O -0.83 0.21 0.89; O 0.68 -0.62 -0.82; Zn -1.16 -0.69 -1.40; Ga 0.53 -0.37 1.98; O 1.89 0.89 1.95; O 0.96 -2.17 1.67; Zn 2.24 0.14 -1.88; O -2.30 0.87 -1.80; In 1.39 -2.69 -0.55; O -0.38 3.05 -0.36; O -2.27 -2.10 -0.53; O 2.42 1.83 -1.09; In -2.71 1.00 1.64; Ga 2.91 1.76 0.66", "imaginary_wavenumber_cm⁻¹": 1128, "over_the_lowest_site_eV": {"r²SCAN": 1.2, "HSE06": 1.2, "DD-PBE0": 1.21, "HISS": 1.24, "HSE06, relaxed": 1.21}, "prefactor_from_r²SCAN's_lowest_site_THz": {"100 °C": 750.0, "200 °C": 320.0, "300 °C": 200.0, "400 °C": 150.0}, "share_of_the_network's_resistance_in_r²SCAN": {"100 °C": "0%", "400 °C": "0%"}, "sets_the_barrier_in": ["HISS"]}], "long-range_barrier_eV": {"r²SCAN": 1.2, "HSE06": 1.22, "DD-PBE0": 1.23, "HISS": 1.24, "HSE06, relaxed": 1.21}, "its_range_across_methods": {"eV": 0.04, "percent_of_their_mean": 3}, "that_barrier_plus_the_lowest_site's_formation_energy_eV": {"r²SCAN": -0.09, "HSE06": 0.11, "DD-PBE0": 0.49, "HISS": 0.49, "HSE06, relaxed": 0.15}, "level_(+1/−1)_between_the_lowest_forms,_with_H⁻_alone_at_−1,_from_the_conduction_edge_eV": {"r²SCAN": 1.06, "HSE06": 0.92, "DD-PBE0": 0.55, "HISS": 0.56, "HSE06, relaxed": 0.86}, "that_level_with_the_lower_of_H⁻_and_a_hydroxyl_beside_two_trapped_electrons_eV": {"r²SCAN": 0.66, "HSE06": 0.44, "DD-PBE0": 0.07, "HISS": 0.08, "HSE06, relaxed": 0.4}, "methods_agree_on_that_one's_sign": true, "diffusivity": {"100 °C": {"log10_of_D_in_cm²/s": {"r²SCAN": -17.6, "HSE06": -17.5, "DD-PBE0": -17.5, "HISS": -17.4, "HSE06, relaxed": -17.5}, "range_in_decades": 0.3, "log10_of_D_at_the_edge": "the same", "proton's_over_deuteron's_in_r²SCAN": 1.1}, "200 °C": {"log10_of_D_in_cm²/s": {"r²SCAN": -14.2, "HSE06": -14.2, "DD-PBE0": -14.2, "HISS": -14.1, "HSE06, relaxed": -14.1}, "range_in_decades": 0.1, "log10_of_D_at_the_edge": "the same", "proton's_over_deuteron's_in_r²SCAN": 1.2}, "300 °C": {"range_in_decades": 0.1, "log10_of_D_at_the_edge": "the same", "proton's_over_deuteron's_in_r²SCAN": 1.3}, "400 °C": {"log10_of_D_in_cm²/s": {"r²SCAN": -10.5, "HSE06": -10.5, "DD-PBE0": -10.5, "HISS": -10.5, "HSE06, relaxed": -10.5}, "range_in_decades": 0.0, "log10_of_D_at_the_edge": "the same", "proton's_over_deuteron's_in_r²SCAN": 1.4}}, "Arrhenius_fit_of_D": {"activation_energy_eV": {"r²SCAN": 1.19, "HSE06": 1.17, "DD-PBE0": 1.16, "HISS": 1.15, "HSE06, relaxed": 1.17}, "log10_of_D0_in_cm²/s": {"r²SCAN": -1.6, "HSE06": -1.7, "DD-PBE0": -1.8, "HISS": -1.9, "HSE06, relaxed": -1.7}}, "notes": ["The defect was undone at 36 minima of charge +1, and the film gained under 0.05 eV at each.", "At 1 of these sites and saddles the modes failed, or didn't suit a minimum or a saddle, so the others' stand in."], "run_times": ["rough r²SCAN relaxations of a search, in our DFT code, 42 runs (171 atoms): 47 to 202 s each on 4 vCPUs (AMD EPYC, Intel Xeon).", "rough r²SCAN searches for saddles, from guesses or nudged elastic bands, with their descents, in our DFT code, 120 runs (172 atoms): 862 to 4,252 s each on 4 vCPUs (AMD EPYC, Intel Xeon).", "r²SCAN relaxation and single point, in our DFT code, 7 runs (172 atoms): 13 to 18 s each on one H200.", "single points in HSE06, DD-PBE0, HISS, with the search for lower states, in our DFT code, 14 runs (172 atoms): 39 to 58 s each on one H200.", "HSE06 relaxation and single point, in our DFT code, 7 runs (172 atoms): 23 to 26 s each on one H200.", "the whole cell's rough r²SCAN force constants, by finite differences, in our DFT code, 13 runs (172 atoms): 124 to 170 s each on one H200.", "r²SCAN saddle search and single point, in our DFT code, 7 runs (172 atoms): 14 to 24 s each on one H200.", "HSE06 saddle search and single point, in our DFT code, 7 runs (172 atoms): 29 to 47 s each on one H200.", "the whole cell's rough r²SCAN force constants, by finite differences, in our DFT code (172 atoms): 151 s on one H100.", "the molecule H₂ in each method, in our DFT code (2 atoms): 179 s on 8 vCPUs (AMD EPYC)."]}